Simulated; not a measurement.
{"formula": "RbMgPO4·6H2O", "space_group": "Pmn2_1", "property": "piezoelectric response", "method": {"name": "r²SCAN+rVV10, from the Berry phases and stresses of strained cells, the Born charges and the vibrations at Γ, at 0 K, with the response to a field in r²SCAN", "program": "dft", "known_error": "In our tests of r²SCAN on three crystals like wurtzite, d₃₃ was 2 to 20% from the measured one, and a soft crystal's coefficients, or those whose electrons' and atoms' parts largely cancel, can be much further off."}, "notes": ["The remaining notes are on the crystal's structure and ground state.", "The gap in r²SCAN+rVV10 is typically 20 to 30% too narrow, by our tests."], "values": {"largest_longitudinal_e_C_per_m2": null, "largest_longitudinal_d_pC_per_N": null, "largest_shear_d_pC_per_N": null, "size_of_hydrostatic_d_pC_per_N": null, "largest_longitudinal_g_mV_m_per_N": null, "largest_thickness_coupling_k2_percent": null, "largest_shear_thickness_coupling_k2_percent": null, "largest_clamped_film_e31f_C_per_m2": null, "largest_harvesting_figure_GPa": null, "e_C_per_m2": null, "d_pC_per_N": null}, "structure": {"cell": {"a": 6.735, "b": 6.105, "c": 11.235}, "sites": [["Rb", "2a", 0, 0.1615, 0.0104], ["Mg", "2a", 0, 0.1063, 0.3579], ["H", "2a", 0, 0.6543, 0.3903], ["H", "2a", 0, 0.7641, 0.5201], ["H", "4b", 0.1188, 0.4864, 0.2376], ["H", "4b", 0.2032, 0.2897, 0.5456], ["H", "4b", 0.1762, 0.6922, 0.925], ["H", "4b", 0.1737, 0.9015, 0.7117], ["H", "4b", 0.2523, 0.8524, 0.2247], ["P", "2a", 0, 0.5194, 0.7218], ["O", "2a", 0, 0.421, 0.2774], ["O", "2a", 0, 0.5451, 0.8576], ["O", "2a", 0, 0.7483, 0.6616], ["O", "2a", 0, 0.7939, 0.4325], ["O", "4b", 0.1882, 0.3965, 0.6805], ["O", "4b", 0.2144, 0.0062, 0.2409], ["O", "4b", 0.2258, 0.2153, 0.4682]], "relaxed_in": "r²SCAN+rVV10", "starting_structure": "a measured one from the Crystallography Open Database"}, "ground_state": {"method": "r²SCAN+rVV10", "program": "dft", "energy_above_hull_meV_per_atom": 0, "magnetic_order": "none"}, "notes_on_the_results": {"notes": ["No reliable coefficients were found. The lowest vibration at Γ has a frequency of 24i cm⁻¹, which is within its error of zero, so the calculation can't tell whether the crystal would distort. That vibration's kinetic energy is 78% O."]}, "run_times": {"this_property": ["r²SCAN+rVV10 finite-difference Γ-point phonons with their ground state (50 atoms, 24 k-points): 13 min on 16 vCPUs (Intel Xeon).", "r²SCAN DFPT permittivity and Born charges with their ground state (50 atoms, 24 k-points, further k-points of its own for the field's response): 55 s on 16 vCPUs (Intel Xeon).", "Together these used 3.8 vCPU-hours."]}}